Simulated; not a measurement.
{"series": "on several surfaces: first ZnCl₂ binds at X–H and loses Cl as HCl; and in this step H₂O replaces the grafted group's Cl with OH, releasing HCl", "what_changes": "the surface", "about": "These values are gathered from the members' own records, and the series may have further members that aren't given here. A pair of members is compared in the methods that have both. The methods disagree on it if two put it in opposite orders, each by more than any stated margin, and it's otherwise too close to tell if one is within that margin. Signs are counted likewise. A percentage is null where the mean size is within the margin. Agreement between methods doesn't show that they're right.", "quantities": [{"quantity": "the largest rise on the whole way from the reactants to the products, any desorption included, in eV", "methods_and_checks": [{"for": ["amorphous InGaZnO₄ with 6.9 OH per nm²", "hydroxylated wurtzite ZnO(0001), with 5.6 bridging OH per nm²"], "about": "Plane-wave PAW DFT on slabs in VASP 6.6.1, with no zero-point terms. A learned potential proposed the structures, r²SCAN+rVV10 converged them, and any other method is a single point on those. This sort of step missed our check against measurements. Against 4 measured apparent activation energies, of silanes with silica's OH and of water with Al–CH₃, with zero-point terms added, r²SCAN+rVV10 was off by 0.27 eV on average (31% of their mean size), and too low in 2. On the same structures the error was 0.26 eV (30%) in HSE06-D3(BJ), 0.28 eV (33%) in rev-vdW-DF2, 0.48 eV (56%) in RPBE. Of 5 differences over 0.3 eV between those cases, r²SCAN+rVV10 had the right sign in 3, and was off by 0.45 eV (55%) on average. One reference was measured in supercritical CO₂, and one is our slope through two measured rates. No barrier of a metal precursor, or on a nitride, was checked. As a rough test of energies, one molecule's ligand exchanges in r²SCAN+rVV10 released this share of a whole cycle's measured heat, which includes the film's condensation: 72% for Al₂O₃. These checks, and any counts of repeated searches, are from calculations in our DFT code, another code. On our DFT code's structures for 81 cases, VASP's barriers and energies differed from that code's by a mean 0.016 eV in r²SCAN+rVV10 (1.4% of their mean size), by 0.009 eV or less in HSE06-D3(BJ) and RPBE (under 1%), and by 0.031 eV in rev-vdW-DF2 (3%). In the 38 quickest of 64 cases that were repeated whole, r²SCAN+rVV10's values differed by a median 0.013 eV (1%). But three of those searches ended with another path or site, and had values up to fourfold, or 1.5 eV, apart. RPBE has no dispersion term, so can put a state that dispersion binds, as it does a large adsorbed molecule, far too high. The methods' agreement is therefore also counted without it."}, {"for": ["α-cristobalite SiO₂(101) with 4.9 single silanols per nm²"], "about": "Plane-wave PAW DFT on slabs in VASP 6.6.1, with no zero-point terms. A learned potential proposed the structures, r²SCAN+rVV10 converged them, and any other method is a single point on those. This sort of step missed our check against measurements. Against 4 measured apparent activation energies, of silanes with silica's OH and of water with Al–CH₃, with zero-point terms added, r²SCAN+rVV10 was off by 0.27 eV on average (31% of their mean size), and too low in 2. On the same structures the error was 0.26 eV (30%) in HSE06-D3(BJ), 0.28 eV (33%) in rev-vdW-DF2, 0.48 eV (56%) in RPBE. Of 5 differences over 0.3 eV between those cases, r²SCAN+rVV10 had the right sign in 3, and was off by 0.45 eV (55%) on average. One reference was measured in supercritical CO₂, and one is our slope through two measured rates. No barrier of a metal precursor, or on a nitride, was checked. As a rough test of energies, one molecule's ligand exchanges in r²SCAN+rVV10 released this share of a whole cycle's measured heat, which includes the film's condensation: 72% for Al₂O₃. These checks, and any counts of repeated searches, are from calculations in our DFT code, another code. On our DFT code's structures for 81 cases, VASP's barriers and energies differed from that code's by a mean 0.016 eV in r²SCAN+rVV10 (1.4% of their mean size), by 0.009 eV or less in HSE06-D3(BJ) and RPBE (under 1%), and by 0.031 eV in rev-vdW-DF2 (3%). In the 38 quickest of 64 cases that were repeated whole, r²SCAN+rVV10's values differed by a median 0.013 eV (1%). But three of those searches ended with another path or site, and had values up to fourfold, or 1.5 eV, apart. RPBE has no dispersion term, so can put a state that dispersion binds, as it does a large adsorbed molecule, far too high. The methods' agreement is therefore also counted without it. A value “on a cluster” is a hybrid's on the slab, corrected to the named method on a cluster that is cut from it, and so isn't independent of that hybrid's."}], "members": [{"member": "amorphous InGaZnO₄ with 6.9 OH per nm²", "note": "No saddle was found. Its own record lists a doubt. Its largest rise ends at a product far above its lowest. It lies at whichever site of one amorphous patch its own search chose, so a difference from another member can be that of their sites.", "r²SCAN+rVV10": 2.49, "HSE06-D3(BJ)": 2.58, "rev-vdW-DF2": 2.36, "RPBE": 1.92}, {"member": "hydroxylated wurtzite ZnO(0001), with 5.6 bridging OH per nm²", "note": "Its own record lists a doubt. It counts from the gas bound at another site.", "r²SCAN+rVV10": 2.5, "HSE06-D3(BJ)": 2.61, "rev-vdW-DF2": 2.28, "RPBE": 1.82}, {"member": "α-cristobalite SiO₂(101) with 4.9 single silanols per nm²", "r²SCAN+rVV10": 1.88, "CCSD(T) on a cluster": 1.94, "HSE06-D3(BJ)": 1.92, "rev-vdW-DF2": 1.67, "RPBE": 1.51, "ωB97M-V on a cluster": 1.93}], "agreement": {"margin": 0.03, "all methods but RPBE and CCSD(T) on a cluster and ωB97M-V on a cluster": {"on_each_member's_sign": {"agree": 3, "disagree": 0}, "on_each_pair's_order": {"agree": 2, "disagree": 0, "too_close_to_tell": 1}}, "all methods": {"on_each_member's_sign": {"agree": 3, "disagree": 0}, "on_each_pair's_order": {"agree": 2, "disagree": 0, "too_close_to_tell": 1}}, "HSE06-D3(BJ) against r²SCAN+rVV10": {"on_each_member's_sign": {"agree": 3, "disagree": 0}, "on_each_pair's_order": {"agree": 2, "disagree": 0, "too_close_to_tell": 1}, "mean_difference": 0.08, "mean_absolute_difference_as_percent_of_the_mean_size": 3.5, "mean_absolute_difference_in_changes_between_members_as_percent_of_their_mean_size": 11.3}, "rev-vdW-DF2 against r²SCAN+rVV10": {"on_each_member's_sign": {"agree": 3, "disagree": 0}, "on_each_pair's_order": {"agree": 2, "disagree": 0, "too_close_to_tell": 1}, "mean_difference": -0.187, "mean_absolute_difference_as_percent_of_the_mean_size": 8.2, "mean_absolute_difference_in_changes_between_members_as_percent_of_their_mean_size": 14.5}, "RPBE against r²SCAN+rVV10": {"on_each_member's_sign": {"agree": 3, "disagree": 0}, "on_each_pair's_order": {"agree": 2, "disagree": 0, "too_close_to_tell": 1}, "mean_difference": -0.54, "mean_absolute_difference_as_percent_of_the_mean_size": 23.6, "mean_absolute_difference_in_changes_between_members_as_percent_of_their_mean_size": 50.0}}}, {"quantity": "the adsorption energy, in eV", "methods_and_checks": [{"for": ["amorphous InGaZnO₄ with 6.9 OH per nm²", "hydroxylated wurtzite ZnO(0001), with 5.6 bridging OH per nm²"], "about": "Plane-wave PAW DFT on slabs in VASP 6.6.1, with no zero-point terms. A learned potential proposed the structures, r²SCAN+rVV10 converged them, and any other method is a single point on those. This sort of step missed our check against measurements. Against 4 measured apparent activation energies, of silanes with silica's OH and of water with Al–CH₃, with zero-point terms added, r²SCAN+rVV10 was off by 0.27 eV on average (31% of their mean size), and too low in 2. On the same structures the error was 0.26 eV (30%) in HSE06-D3(BJ), 0.28 eV (33%) in rev-vdW-DF2, 0.48 eV (56%) in RPBE. Of 5 differences over 0.3 eV between those cases, r²SCAN+rVV10 had the right sign in 3, and was off by 0.45 eV (55%) on average. One reference was measured in supercritical CO₂, and one is our slope through two measured rates. No barrier of a metal precursor, or on a nitride, was checked. As a rough test of energies, one molecule's ligand exchanges in r²SCAN+rVV10 released this share of a whole cycle's measured heat, which includes the film's condensation: 72% for Al₂O₃. These checks, and any counts of repeated searches, are from calculations in our DFT code, another code. On our DFT code's structures for 81 cases, VASP's barriers and energies differed from that code's by a mean 0.016 eV in r²SCAN+rVV10 (1.4% of their mean size), by 0.009 eV or less in HSE06-D3(BJ) and RPBE (under 1%), and by 0.031 eV in rev-vdW-DF2 (3%). In the 38 quickest of 64 cases that were repeated whole, r²SCAN+rVV10's values differed by a median 0.013 eV (1%). But three of those searches ended with another path or site, and had values up to fourfold, or 1.5 eV, apart. RPBE has no dispersion term, so can put a state that dispersion binds, as it does a large adsorbed molecule, far too high. The methods' agreement is therefore also counted without it."}, {"for": ["α-cristobalite SiO₂(101) with 4.9 single silanols per nm²"], "about": "Plane-wave PAW DFT on slabs in VASP 6.6.1, with no zero-point terms. A learned potential proposed the structures, r²SCAN+rVV10 converged them, and any other method is a single point on those. This sort of step missed our check against measurements. Against 4 measured apparent activation energies, of silanes with silica's OH and of water with Al–CH₃, with zero-point terms added, r²SCAN+rVV10 was off by 0.27 eV on average (31% of their mean size), and too low in 2. On the same structures the error was 0.26 eV (30%) in HSE06-D3(BJ), 0.28 eV (33%) in rev-vdW-DF2, 0.48 eV (56%) in RPBE. Of 5 differences over 0.3 eV between those cases, r²SCAN+rVV10 had the right sign in 3, and was off by 0.45 eV (55%) on average. One reference was measured in supercritical CO₂, and one is our slope through two measured rates. No barrier of a metal precursor, or on a nitride, was checked. As a rough test of energies, one molecule's ligand exchanges in r²SCAN+rVV10 released this share of a whole cycle's measured heat, which includes the film's condensation: 72% for Al₂O₃. These checks, and any counts of repeated searches, are from calculations in our DFT code, another code. On our DFT code's structures for 81 cases, VASP's barriers and energies differed from that code's by a mean 0.016 eV in r²SCAN+rVV10 (1.4% of their mean size), by 0.009 eV or less in HSE06-D3(BJ) and RPBE (under 1%), and by 0.031 eV in rev-vdW-DF2 (3%). In the 38 quickest of 64 cases that were repeated whole, r²SCAN+rVV10's values differed by a median 0.013 eV (1%). But three of those searches ended with another path or site, and had values up to fourfold, or 1.5 eV, apart. RPBE has no dispersion term, so can put a state that dispersion binds, as it does a large adsorbed molecule, far too high. The methods' agreement is therefore also counted without it. A value “on a cluster” is a hybrid's on the slab, corrected to the named method on a cluster that is cut from it, and so isn't independent of that hybrid's."}], "members": [{"member": "amorphous InGaZnO₄ with 6.9 OH per nm²", "note": "Its own record lists a doubt. Its largest rise ends at a product far above its lowest. It lies at whichever site of one amorphous patch its own search chose, so a difference from another member can be that of their sites.", "r²SCAN+rVV10": -1.15, "HSE06-D3(BJ)": -1.03, "rev-vdW-DF2": -0.97, "RPBE": -0.45}, {"member": "hydroxylated wurtzite ZnO(0001), with 5.6 bridging OH per nm²", "note": "Its own record lists a doubt. In its adsorbed state a bond of the surface's own has already changed.", "r²SCAN+rVV10": -1.55, "HSE06-D3(BJ)": -1.46, "rev-vdW-DF2": -1.35, "RPBE": -0.81}, {"member": "α-cristobalite SiO₂(101) with 4.9 single silanols per nm²", "r²SCAN+rVV10": -1.06, "CCSD(T) on a cluster": -1.06, "HSE06-D3(BJ)": -0.98, "rev-vdW-DF2": -0.92, "RPBE": -0.57, "ωB97M-V on a cluster": -1.01}], "agreement": {"margin": 0.03, "all methods but RPBE and CCSD(T) on a cluster and ωB97M-V on a cluster": {"on_each_member's_sign": {"agree": 3, "disagree": 0}, "on_each_pair's_order": {"agree": 3, "disagree": 0}}, "all methods": {"on_each_member's_sign": {"agree": 3, "disagree": 0}, "on_each_pair's_order": {"agree": 2, "disagree": 1}}, "HSE06-D3(BJ) against r²SCAN+rVV10": {"on_each_member's_sign": {"agree": 3, "disagree": 0}, "on_each_pair's_order": {"agree": 3, "disagree": 0}, "mean_difference": 0.0967, "mean_absolute_difference_as_percent_of_the_mean_size": 7.7, "mean_absolute_difference_in_changes_between_members_as_percent_of_their_mean_size": 8.2}, "rev-vdW-DF2 against r²SCAN+rVV10": {"on_each_member's_sign": {"agree": 3, "disagree": 0}, "on_each_pair's_order": {"agree": 3, "disagree": 0}, "mean_difference": 0.173, "mean_absolute_difference_as_percent_of_the_mean_size": 13.8, "mean_absolute_difference_in_changes_between_members_as_percent_of_their_mean_size": 12.2}, "RPBE against r²SCAN+rVV10": {"on_each_member's_sign": {"agree": 3, "disagree": 0}, "on_each_pair's_order": {"agree": 2, "disagree": 1}, "mean_difference": 0.643, "mean_absolute_difference_as_percent_of_the_mean_size": 51.3, "mean_absolute_difference_in_changes_between_members_as_percent_of_their_mean_size": 51.0}}}, {"quantity": "the reaction energy, in eV", "methods_and_checks": [{"for": ["amorphous InGaZnO₄ with 6.9 OH per nm²", "hydroxylated wurtzite ZnO(0001), with 5.6 bridging OH per nm²"], "about": "Plane-wave PAW DFT on slabs in VASP 6.6.1, with no zero-point terms. A learned potential proposed the structures, r²SCAN+rVV10 converged them, and any other method is a single point on those. This sort of step missed our check against measurements. Against 4 measured apparent activation energies, of silanes with silica's OH and of water with Al–CH₃, with zero-point terms added, r²SCAN+rVV10 was off by 0.27 eV on average (31% of their mean size), and too low in 2. On the same structures the error was 0.26 eV (30%) in HSE06-D3(BJ), 0.28 eV (33%) in rev-vdW-DF2, 0.48 eV (56%) in RPBE. Of 5 differences over 0.3 eV between those cases, r²SCAN+rVV10 had the right sign in 3, and was off by 0.45 eV (55%) on average. One reference was measured in supercritical CO₂, and one is our slope through two measured rates. No barrier of a metal precursor, or on a nitride, was checked. As a rough test of energies, one molecule's ligand exchanges in r²SCAN+rVV10 released this share of a whole cycle's measured heat, which includes the film's condensation: 72% for Al₂O₃. These checks, and any counts of repeated searches, are from calculations in our DFT code, another code. On our DFT code's structures for 81 cases, VASP's barriers and energies differed from that code's by a mean 0.016 eV in r²SCAN+rVV10 (1.4% of their mean size), by 0.009 eV or less in HSE06-D3(BJ) and RPBE (under 1%), and by 0.031 eV in rev-vdW-DF2 (3%). In the 38 quickest of 64 cases that were repeated whole, r²SCAN+rVV10's values differed by a median 0.013 eV (1%). But three of those searches ended with another path or site, and had values up to fourfold, or 1.5 eV, apart. RPBE has no dispersion term, so can put a state that dispersion binds, as it does a large adsorbed molecule, far too high. The methods' agreement is therefore also counted without it."}, {"for": ["α-cristobalite SiO₂(101) with 4.9 single silanols per nm²"], "about": "Plane-wave PAW DFT on slabs in VASP 6.6.1, with no zero-point terms. A learned potential proposed the structures, r²SCAN+rVV10 converged them, and any other method is a single point on those. This sort of step missed our check against measurements. Against 4 measured apparent activation energies, of silanes with silica's OH and of water with Al–CH₃, with zero-point terms added, r²SCAN+rVV10 was off by 0.27 eV on average (31% of their mean size), and too low in 2. On the same structures the error was 0.26 eV (30%) in HSE06-D3(BJ), 0.28 eV (33%) in rev-vdW-DF2, 0.48 eV (56%) in RPBE. Of 5 differences over 0.3 eV between those cases, r²SCAN+rVV10 had the right sign in 3, and was off by 0.45 eV (55%) on average. One reference was measured in supercritical CO₂, and one is our slope through two measured rates. No barrier of a metal precursor, or on a nitride, was checked. As a rough test of energies, one molecule's ligand exchanges in r²SCAN+rVV10 released this share of a whole cycle's measured heat, which includes the film's condensation: 72% for Al₂O₃. These checks, and any counts of repeated searches, are from calculations in our DFT code, another code. On our DFT code's structures for 81 cases, VASP's barriers and energies differed from that code's by a mean 0.016 eV in r²SCAN+rVV10 (1.4% of their mean size), by 0.009 eV or less in HSE06-D3(BJ) and RPBE (under 1%), and by 0.031 eV in rev-vdW-DF2 (3%). In the 38 quickest of 64 cases that were repeated whole, r²SCAN+rVV10's values differed by a median 0.013 eV (1%). But three of those searches ended with another path or site, and had values up to fourfold, or 1.5 eV, apart. RPBE has no dispersion term, so can put a state that dispersion binds, as it does a large adsorbed molecule, far too high. The methods' agreement is therefore also counted without it. A value “on a cluster” is a hybrid's on the slab, corrected to the named method on a cluster that is cut from it, and so isn't independent of that hybrid's."}], "members": [{"member": "amorphous InGaZnO₄ with 6.9 OH per nm²", "note": "Its own record lists a doubt. Its largest rise ends at a product far above its lowest. It lies at whichever site of one amorphous patch its own search chose, so a difference from another member can be that of their sites.", "r²SCAN+rVV10": 0.83, "HSE06-D3(BJ)": 0.93, "rev-vdW-DF2": 0.74, "RPBE": 0.76}, {"member": "hydroxylated wurtzite ZnO(0001), with 5.6 bridging OH per nm²", "note": "Its own record lists a doubt.", "r²SCAN+rVV10": 0.86, "HSE06-D3(BJ)": 1.03, "rev-vdW-DF2": 0.84, "RPBE": 0.88}, {"member": "α-cristobalite SiO₂(101) with 4.9 single silanols per nm²", "r²SCAN+rVV10": 0.7, "HSE06-D3(BJ)": 0.8, "rev-vdW-DF2": 0.64, "RPBE": 0.72}], "agreement": {"margin": 0.03, "all methods but RPBE": {"on_each_member's_sign": {"agree": 3, "disagree": 0}, "on_each_pair's_order": {"agree": 2, "disagree": 0, "too_close_to_tell": 1}}, "all methods": {"on_each_member's_sign": {"agree": 3, "disagree": 0}, "on_each_pair's_order": {"agree": 2, "disagree": 0, "too_close_to_tell": 1}}, "HSE06-D3(BJ) against r²SCAN+rVV10": {"on_each_member's_sign": {"agree": 3, "disagree": 0}, "on_each_pair's_order": {"agree": 2, "disagree": 0, "too_close_to_tell": 1}, "mean_difference": 0.123, "mean_absolute_difference_as_percent_of_the_mean_size": 15.5, "mean_absolute_difference_in_changes_between_members_as_percent_of_their_mean_size": 43.7}, "rev-vdW-DF2 against r²SCAN+rVV10": {"on_each_member's_sign": {"agree": 3, "disagree": 0}, "on_each_pair's_order": {"agree": 2, "disagree": 0, "too_close_to_tell": 1}, "mean_difference": -0.0567, "mean_absolute_difference_as_percent_of_the_mean_size": 7.1, "mean_absolute_difference_in_changes_between_members_as_percent_of_their_mean_size": 43.7}, "RPBE against r²SCAN+rVV10": {"on_each_member's_sign": {"agree": 3, "disagree": 0}, "on_each_pair's_order": {"agree": 2, "disagree": 0, "too_close_to_tell": 1}, "mean_difference": -0.01, "mean_absolute_difference_as_percent_of_the_mean_size": 4.6, "mean_absolute_difference_in_changes_between_members_as_percent_of_their_mean_size": 56.2}}}]}